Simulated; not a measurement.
{"formula": "Bi2Cu2Al2S3Cl8", "space_group": "P6_3/m", "property": "spin–orbit splittings at the band edges", "method": {"name": "r²SCAN with spin–orbit coupling", "program": "dft", "known_error": "In our tests on 11 semiconductors with no atom heavier than tellurium, r²SCAN's split-off energies were typically 5% under the measured ones (in Carrier and Wei, arXiv:cond-mat/0403409), while its gaps are usually too narrow, and its spin splittings have had only one test against measurement (Sakano et al., arXiv:1205.3005)."}, "notes": ["The bands, and so the gap, were made self-consistent with spin–orbit coupling, with no atom moved.", "The crystal has an inversion, which with time reversal keeps every level twofold, so no band's spins are split.", "Coordinates of k are in the reciprocal axes of the conventional cell.", "The remaining notes are on the crystal's structure and ground state.", "r²SCAN+rVV10 puts Cu's and Ag's filled d levels too high, so such a compound's gap is typically 1 to 2 eV too narrow, and can close.", "With spin–orbit coupling a gap in r²SCAN+rVV10 is usually too narrow, so it needn't be nearer the real one than the gap without."], "caution": "The crystal's structure or ground state is in some doubt; see the notes after the results.", "values": {"r²SCAN_gap_without_the_coupling_eV": 1.46, "r²SCAN_gap_with_the_coupling_eV": 0.85, "valence_top_at": "near k = (0.04, 0, 0)", "conduction_bottom_at": "Γ", "valence_spin_splitting_meV": 0, "valence_spin_splitting_coefficient_α_eV_Å": 0, "conduction_spin_splitting_meV": 0, "conduction_spin_splitting_coefficient_α_eV_Å": 0}, "structure": {"cell": {"a": 6.538, "c": 22.747}, "sites": [["Bi", "4f", "1/3", "2/3", 0.6738], ["Cu", "2a", 0, 0, 0.25], ["Cu", "2c", "1/3", "2/3", 0.25], ["Al", "4f", "1/3", "2/3", 0.0775], ["S", "6h", 0.3532, 0.0203, 0.25], ["Cl", "4f", "1/3", "2/3", 0.515], ["Cl", "12i", 0.0871, 0.7592, 0.1146]], "relaxed_in": "r²SCAN+rVV10", "starting_structure": "a calculated one from the Materials Project"}, "ground_state": {"method": "r²SCAN+rVV10", "program": "dft", "energy_above_hull_meV_per_atom": 8, "magnetic_order": "none"}, "notes_on_the_results": {"notes": ["Without the coupling, neither edge is a threefold level that lies clear of the other bands, so no split-off energy is given.", "The remaining notes are on the crystal's structure and ground state.", "The ground state's band edges weren't searched for again with spin–orbit coupling, so its gap with that may be too wide."]}, "run_times": {"this_property": ["r²SCAN single point (34 atoms, 16 k-points): 20 s on 4 vCPUs (AMD EPYC).", "r²SCAN single point (34 atoms, 72 k-points): 17 s on 16 vCPUs (AMD EPYC).", "r²SCAN single point with band energies (34 atoms, 16 k-points, bands at 32 k-points): 19 s on 16 vCPUs (AMD EPYC).", "r²SCAN single point with band energies (34 atoms, 16 k-points, bands at 3 k-points): 22 s on 4 vCPUs (AMD EPYC).", "r²SCAN+SOC single point with band energies (34 atoms, 16 k-points, with a search for the band edges over many further k-points): 26 s on 16 vCPUs (AMD EPYC).", "Together these used 19 vCPU-minutes."]}}